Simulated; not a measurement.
{"formula": "(NH4)2ReF6", "space_group": "P-3m1", "property": "Bader charges", "method": {"name": "r²SCAN+rVV10, with Bader's analysis of the density", "program": "our DFT code", "known_error": "In our tests on over 100 crystals, our DFT code's and VASP's mean charges of an element differed by 0.01 e in the median, and by about 0.3 e at most, in perchlorates, where our DFT code's match a calculation with all the electrons."}, "notes": ["A Bader charge is not an oxidation state: in a salt it's usually smaller, and in an alloy it also counts how the atoms share the space.", "Our own script averages the atoms' charges, and gives any maximum of the density on a bond between two like atoms of a non-metal or metalloid to those atoms.", "The values leave out spin–orbit coupling.", "The remaining notes are on the crystal's structure and ground state.", "Without a U, the gap in r²SCAN+rVV10 of a compound with moments on an open d shell can be several times too narrow.", "With spin–orbit coupling a gap in r²SCAN+rVV10 is usually too narrow, so it needn't be nearer the real one than the gap without.", "The magnetic orders were compared without spin–orbit coupling, which is strong on Re, and can change which is lowest.", "r²SCAN+rVV10 can choose the wrong magnetic order, or give one to a crystal that really has none."], "structure": {"cell": {"a": 5.946, "c": 4.62}, "sites": [["N", "2d", "1/3", "2/3", 0.2961], ["H", "2d", "1/3", "2/3", 0.0746], ["H", "6i", 0.2403, 0.7597, 0.374], ["Re", "1a", 0, 0, 0], ["F", "6i", 0.1586, 0.8414, 0.7654]], "relaxed_in": "r²SCAN+rVV10", "starting_structure": "a calculated one from the Open Quantum Materials Database"}, "values": {"mean_charges_e": {"N": -1.13, "H": 0.51, "Re": 2.51, "F": -0.72}, "mean_basin_volumes_Å3": {"N": 13.8, "H": 2.3, "Re": 11.4, "F": 14.0}}, "ground_state": {"method": "r²SCAN+rVV10", "program": "our DFT code", "energy_above_hull_meV_per_atom": 0, "magnetic_order": "antiferromagnetic"}, "run_times": {"this_property": ["Our DFT code, r²SCAN+rVV10 single point with Bader charges (34 atoms, 192 k-points, spin-polarised): 26 s on 16 vCPUs (Intel Xeon)."]}}